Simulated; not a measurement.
{"formula": "GdPuMn2As2O2", "space_group": "P4mm", "property": "band gap", "method": {"name": "HSE06, without phonons or spin–orbit coupling", "program": "dft", "known_error": "We have no test on such magnets, and in our tests on four magnetic dioxides of actinides HSE06 missed the measured gap by 0.3 eV on average."}, "notes": ["The least direct gap is taken within one spin.", "HSE06 can hold up moments and open a false gap in a compound that is really a metal, as many with one d electron or a mixed valence are.", "HSE06 with spin–orbit coupling isn't set up here for magnets.", "Spin–orbit coupling, which is left out, splits a partly filled f shell, and may change this gap markedly.", "The remaining notes are on the crystal's structure and ground state.", "A partly filled 5f shell has several states in r²SCAN, and a calculation can end in one that is up to 0.1 eV per atom above the lowest, with another gap and another ranking of the magnetic orders. In our tests, r²SCAN's volumes for metals with moments on plutonium ran from 6% too small to 10% too large.", "The ground state's moments on plutonium are the spins alone, without the orbital moments that spin–orbit coupling brings. The real moments on plutonium, and their order, may be quite different, and in many such metals they vanish.", "DFT can miss strong correlation in the 5f bands of plutonium, so the real states at the Fermi level may be quite different.", "The ground state's two gaps alone don't show whether spin–orbit coupling has inverted the bands.", "r²SCAN can give a metal moments that are too large, or that the real one lacks, and can choose the wrong order."], "caution": "The crystal's structure or ground state is in some doubt; see the notes after the results.", "values": {"band_gap_eV": 1.25, "gap_type": "between opposite spins", "valence_top_at": "Γ", "conduction_bottom_at": "M", "least_direct_gap_eV": 1.36, "least_direct_gap_at": "Γ", "band_gap_with_spin_orbit_eV": null}, "structure": {"cell": {"a": 4.002, "c": 8.85}, "sites": [["Gd", "1a", 0, 0, 0], ["Pu", "1b", 0.5, 0.5, 0.2609], ["Mn", "2c", 0.5, 0, 0.6258], ["As", "1a", 0, 0, 0.451], ["As", "1b", 0.5, 0.5, 0.7992], ["O", "2c", 0.5, 0, 0.1228]], "relaxed_in": "r²SCAN", "starting_structure": "a calculated one from the Open Quantum Materials Database"}, "ground_state": {"method": "r²SCAN", "program": "dft", "energy_above_hull_meV_per_atom": 0, "band_gap_eV": 0.0, "band_gap_with_spin_orbit_eV": 0.23, "magnetic_order": "ferrimagnetic", "kind_of_order_is_decided_in_this_method": false}, "notes_on_the_results": {"notes": ["The valence top is in the minority spin, and the conduction bottom in the other.", "The structure was relaxed as a metal's, since r²SCAN leaves it no gap.", "The remaining notes are on the crystal's structure and ground state.", "The ground state's bands, in r²SCAN, touch or overlap only slightly, and that functional can close a real gap.", "Its orders lie further apart than couplings of spins could put them, mostly by their fillings of the 5f orbitals, so the order is in doubt."]}, "run_times": {"this_property": ["HSE06 single point with band energies, 2 runs (8 atoms, 147 k-points, bands at 9 k-points, spin-polarised): 9.7 to 76 min each on 16 vCPUs (Intel Xeon).", "PBEsol+U single point, 2 runs (8 atoms, 18 k-points, spin-polarised): 28 to 33 s each on 4 vCPUs (Intel Xeon).", "PBEsol+U search for the lowest filling of the orbitals (8 atoms, 18 k-points, spin-polarised, light settings): 4.5 min on 4 vCPUs (Intel Xeon).", "Together these used 23 vCPU-hours."]}}